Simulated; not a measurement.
{"formula": "Ni6BP2", "space_group": "P-62m", "property": "phonon-limited electrical resistivity", "method": {"name": "Harmonic phonons and their coupling to the electrons by linear response in r²SCAN, without spin–orbit coupling, and then the Boltzmann equation, whose result our own script scales to the converged plasma energy", "program": "dft", "known_error": "In our tests it gave 0.35 to 1.6 times the measured resistivities of 37 compounds, and typically 0.85 times."}, "notes": ["The mesh of phonons stands for a supercell 12 Å wide. The electrons' smearing of 0.4 eV, with which the phonons were calculated, can hide a weak charge-density wave. For the sums over the Fermi surface, the phonons and their coupling were interpolated onto a much denser mesh.", "The resistivity that is given without an axis is the inverse of the conductivity's mean over directions, the mean free path is a mean too, and the plasma energy a root mean square.", "In our tests on 20 superconductors, λ in r²SCAN was typically 1.5 times the value inferred from experiment."], "structure": {"cell": {"a": 5.755, "c": 3.131}, "sites": [["Ni", "3f", 0.3902, 0, 0], ["Ni", "3g", 0.7495, 0, 0.5], ["B", "1a", 0, 0, 0], ["P", "2d", "1/3", "2/3", 0.5]], "relaxed_in": "r²SCAN", "starting_structure": "a guess, made by putting other elements into another crystal's structure, and relaxing or resizing it with learned potentials"}, "values": {"resistivity_300K_microohm_cm": 12, "resistivity_by_axis_300K_microohm_cm": {"a": 10, "c": 17}, "resistivity_rise_300K_percent_per_K": 0.39, "resistivity_77K_microohm_cm": 1.6, "resistivity_of_8nm_wire_along_best_of_three_axes_300K_microohm_cm": 31, "current_weighted_mean_free_path_300K_nm": 16, "drude_lifetime_300K_fs": 28, "electronic_thermal_conductivity_by_wiedemann_franz_300K_W_per_m_K": 62, "plasma_energy_eV": 3.8, "plasma_energy_by_axis_eV": {"a": 4.1, "c": 3.2}, "root_mean_square_fermi_speed_1e6_m_per_s": 0.51, "states_of_both_spins_at_fermi_level_per_eV_per_atom": 0.21, "electron_phonon_coupling_lambda": 0.15, "transport_electron_phonon_coupling": 0.16, "phonon_energy_below_which_half_of_the_transport_coupling_lies_meV": 20, "phonon_energy_below_which_half_of_the_resistivity_at_77K_lies_meV": 13}, "ground_state": {"method": "r²SCAN", "program": "dft", "energy_above_hull_meV_per_atom": 0, "magnetic_order": "none"}, "notes_on_the_results": {"notes": ["In μΩ cm, the resistivity is 1207 times the transport coupling, λ_tr, over the square of the plasma energy in eV, times 0.92 for how fully 300 K excites the phonons, and times 0.96 for the rest: the current favours the states that scatter least, and the bands change within kT of the Fermi level. The rise with temperature and the value at 77 K are by Ziman's formula, which at 77 K lay 10 to 80% above the full Boltzmann equation in our tests.", "The wire is a square one along a, the best of three directions at right angles, whose walls scatter every electron diffusely. Wires in other directions may differ: in our two tests on cubic metals, they gave up to 7% more in NiAl, and about twice as much in ReO₃.", "The mean free path isn't scaled to the converged plasma energy, and its convergence with the mesh for the Fermi surface wasn't checked. With an eighth of the points on the mesh for the Fermi surface, the resistivity comes out 4% lower, and changes by up to 4% along single directions, and the wire's differs by 1%. The full mesh's density of states is within 3% of the converged one. The phonons' own mesh wasn't refined."]}, "run_times": {"this_property": ["r²SCAN single point, 2 runs (9 atoms): 8 s (128 k-points) and 19 s (1,296 k-points) on 4 vCPUs (Intel Xeon).", "r²SCAN relaxation (9 atoms, 588 k-points, 6 steps): 37 s on 4 vCPUs (Intel Xeon).", "r²SCAN DFPT electron–phonon coupling with its ground state, Boltzmann resistivity and Eliashberg equations (9 atoms, 432 k-points, 16-point q-mesh, 5,488-point fine k- and q-mesh): 13 min on 60 vCPUs (Intel Xeon).", "Together these used 13 vCPU-hours."]}}